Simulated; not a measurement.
{"formula": "Na2PbHgF8", "space_group": "P2/m", "property": "band gap", "method": {"name": "HSE06, without phonons or spin–orbit coupling, but for the values that name the coupling", "program": "dft"}, "notes": ["The change that spin–orbit coupling makes to the gap is from HSE06 made self-consistent with it.", "Coordinates of k are in the reciprocal axes of the conventional cell."], "structure": {"cell": {"a": 5.02, "b": 7.38, "c": 5.025, "beta": 93.12}, "sites": [["Na", "2i", 0, 0.2514, 0], ["Pb", "1g", 0.5, 0, 0.5], ["Hg", "1h", 0.5, 0.5, 0.5], ["F", "2m", 0.1899, 0, 0.2146], ["F", "2n", 0.1992, 0.5, 0.2114], ["F", "4o", 0.3181, 0.2091, 0.7028]], "relaxed_in": "r²SCAN", "starting_structure": "a calculated one from the Alexandria database"}, "values": {"band_gap_eV": 4.04, "gap_type": "indirect", "valence_top_at": "zone-boundary point k = (0, 0.5, 0.5)", "conduction_bottom_at": "Γ", "least_direct_gap_eV": 4.41, "least_direct_gap_at": "Γ", "band_gap_with_spin_orbit_eV": 3.97, "least_direct_gap_with_spin_orbit_eV": 4.3}, "ground_state": {"method": "r²SCAN", "program": "dft", "energy_above_hull_meV_per_atom": 20, "band_gap_eV": 2.84, "band_gap_with_spin_orbit_eV": 2.76, "magnetic_order": "none"}, "notes_on_the_results": {"on_the_method": {"known_error": "In our tests on ten ionic halides to which it gave 4 to 6 eV, HSE06 was 1.1 to 2.6 eV narrower than the measured band gap."}}, "run_times": {"this_property": ["HSE06 single point with band energies, 2 runs (12 atoms): 11 s (24 k-points, bands at 1 k-point) and 20 s (60 k-points, bands at 6 k-points) on 16 vCPUs (Intel Xeon).", "HSE06+SOC single point with band energies (12 atoms, 24 k-points, bands at 1 k-point): 34 s on 16 vCPUs (AMD EPYC).", "Together these used 17 vCPU-minutes."]}}